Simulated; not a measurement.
{"formula": "Sc3Sn4", "space_group": "Cmcm", "property": "electric field gradients and quadrupole couplings", "method": {"name": "r²SCAN", "program": "dft", "known_error": "In our tests on 74 crystals, 83 quadrupole couplings of various elements lay typically 10% from the measured ones, and within 25% four times in five, though small ones can be far off."}, "notes": ["The gradients are for atoms at rest. Vzz is the tensor's principal value of largest size. A coupling is the size of eQVzz/h, for the isotope's tabulated quadrupole moment Q (Stone, IAEA, INDC(NDS)-0833, 2021). A site's number counts its element's sites in the structure's order.", "Spin–orbit coupling is left out, which can move the gradients at and beside Sn. In our tests it moved some heavy elements' by next to nothing, and Bi's in Bi₂Se₃ by over half."], "caution": "Some of these results are doubtful; see the notes after them.", "structure": {"cell": {"a": 4.156, "b": 10.904, "c": 14.966}, "sites": [["Sc", "4c", 0, 0.0859, 0.25], ["Sc", "8f", 0, 0.3449, 0.0976], ["Sn", "4a", 0, 0, 0], ["Sn", "4c", 0, 0.8206, 0.25], ["Sn", "8f", 0, 0.362, 0.6089]], "relaxed_in": "r²SCAN", "starting_structure": "a guess, made by putting other elements into a structure that a learned potential had relaxed, and scaling its cell"}, "values": {"sites": {"Sc1": {"Vzz_1e21_V_per_m2": 0.38, "asymmetry": 0.83, "Vzz_axis": "along a", "isotope": "45Sc", "quadrupole_coupling_size_MHz": 2.01, "highest_NQR_line_MHz": 0.4}, "Sc2": {"Vzz_1e21_V_per_m2": 1.6, "asymmetry": 0.45, "Vzz_axis": "at 89° to its shortest bond (to Sn)", "isotope": "45Sc", "quadrupole_coupling_size_MHz": 8.5, "highest_NQR_line_MHz": 1.78}, "Sn1": {"Vzz_1e21_V_per_m2": 30.4, "asymmetry": 0.73}, "Sn2": {"Vzz_1e21_V_per_m2": -7.13, "asymmetry": 0.52}, "Sn3": {"Vzz_1e21_V_per_m2": 19.6, "asymmetry": 0.71}}}, "ground_state": {"method": "r²SCAN", "program": "dft", "energy_above_hull_meV_per_atom": 73, "magnetic_order": "none"}, "notes_on_the_results": {"notes": ["At Sn1, Sn2 and Sn3, a coarser mesh of k-points may change the gradient by up to a quarter, or by 0.04 × 10²¹ V/m² where it is small.", "Where the asymmetry is near 1, Vzz's sign and axis say little."]}, "run_times": {"this_property": ["r²SCAN single point with electric field gradients, 2 runs (14 atoms): 10 s (288 k-points) and 20 s (576 k-points) on 16 vCPUs (AMD EPYC)."]}}